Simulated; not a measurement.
{"formula": "PdIrTe6", "space_group": "R-3", "property": "plasma frequency and Fermi velocity", "method": {"name": "r²SCAN+rVV10", "program": "The DFT code and BoltzTraP2 26.3.1", "known_error": "In our tests on 28 metals, its plasma frequencies missed the measured ones by 13% in the median and were mostly too high, most of all in the magnets Fe and FeSn, at 1.7 and 2.6 times the measured."}, "notes": ["BoltzTraP2 interpolated the bands from 464 irreducible k-points. The sums over the Fermi surface are at 300 K, without spin–orbit coupling. The plasma frequency is Drude's, unscreened. All electrons are taken to have one mean free path λ, which isn't calculated. Correlations that make electrons heavier are left out."], "values": {"plasma_frequency_eV": 3.69, "rms_fermi_velocity_1e5_m_per_s": 5.21, "resistivity_times_mean_free_path_1e-16_ohm_m2": 20.1, "lowest_plasma_frequency_eV": 3.2, "highest_plasma_frequency_eV": 4.53, "resistivity_times_mean_free_path_along_best_axis_1e-16_ohm_m2": 14.1, "resistivity_times_mean_free_path_along_worst_axis_1e-16_ohm_m2": 25.4}, "structure": {"cell": {"a": 6.596, "c": 16.089}, "sites": [["Pd", "3a", 0, 0, 0], ["Ir", "3b", 0, 0, 0.5], ["Te", "18f", 0.0082, 0.3044, 0.2507]], "relaxed_in": "r²SCAN+rVV10", "starting_structure": "a calculated one from the Alexandria database"}, "ground_state": {"method": "r²SCAN+rVV10", "program": "dft", "energy_above_hull_meV_per_atom": 87, "magnetic_order": "none"}, "notes_on_the_results": {"notes": ["The plasma frequency is 3.20 eV in the ab plane and 4.53 along c, with a root mean square of 3.69. On their own k-mesh, these sums have 0.48 states per eV and atom at the Fermi level.", "The resistivity times λ is 25.4 × 10⁻¹⁶ Ω m² in the ab plane and 14.1 along c, with a harmonic mean of 20.1."]}, "run_times": {"this_property": ["r²SCAN+rVV10 single point with band energies, 5 runs (8 atoms, 6×6×6 k-mesh): from 7 s (bands at 60 k-points) to 22 s (bands at 320 k-points) on 16 vCPUs (AMD EPYC), summing to 71 s.", "BoltzTraP2, band interpolation and Boltzmann transport, 3 runs (8 atoms, 5 bands): from 4 s (60 irreducible k-points) to 7 s (464 irreducible k-points) on 4 vCPUs (AMD EPYC), summing to 17 s.", "Together these used 20 vCPU-minutes."]}}